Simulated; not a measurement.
{"formula": "SrRu4P3", "space_group": "P4/mmm", "property": "optical response and colour of a metal", "method": {"name": "r²SCAN", "program": "dft", "known_error": "In our tests on 21 metals, its reflectance near 633 nm missed the measured one by 4 percentage points in the median, but by 19 to 28 in copper, TiN and AuAl₂, and in an earlier test by 38 in VN."}, "notes": ["The spectrum is that of independent particles, without local fields or spin–orbit coupling. The free electrons' damping isn't calculated, but taken as 0.1 eV. The transitions between bands are smeared by 0.1 eV, and their lifetimes, which would smooth peaks and dips, are left out.", "A reflectance is a flat surface's at normal incidence, and the colour is that of its mirror reflection in daylight. They and ε are means over polarisations. The film is free-standing and has that mean ε, and the sunlight is AM1.5G. The sphere is far smaller than the wavelength, and a value for a range is a mean over photon energy. The dip is the lowest clear local minimum from 390 to 750 nm, and its place is only rough.", "The lowest plasmon is taken as the first energy at which ε₁ rises through zero with an ε₂ under 2, or under 5 if that zero is sharp. The strongest peak of energy loss can lie far higher. Over 8 eV ε₁ often grazes zero, so the plasmon can be many eV wide, and another zero could have counted. Its energy hasn't been tested against measurement."], "structure": {"cell": {"a": 3.991, "c": 8.352}, "sites": [["Sr", "1a", 0, 0, 0], ["Ru", "4i", 0, 0.5, 0.3352], ["P", "1b", 0, 0, 0.5], ["P", "2h", 0.5, 0.5, 0.2035]], "relaxed_in": "r²SCAN", "starting_structure": "a calculated one from the Alexandria database"}, "values": {"unscreened_plasma_energy_of_free_electrons_eV": 4.21, "least_unscreened_plasma_energy_over_polarisations_eV": 2.67, "polarisation_of_plasmon_and_onset": "across c", "lowest_plasmon_eV": 18.92, "interband_onset_eV": null, "reflectance_percent": {"450 nm": 46, "550 nm": 43, "633 nm": 49, "650 nm": 50}, "permittivity_at_633_nm": {"ε1": -1.3, "ε2": 14}, "dip_in_reflectance": {"wavelength_nm": 510, "reflectance_percent": 42}, "interband_ε2": {"0.5 eV": 47, "0.75 eV": 36, "1 eV": 29, "1.25 eV": 17, "1.5 eV": 16, "2 eV": 13, "3 eV": 10, "5 eV": 9.4}, "plasmonic_quality_−ε1/ε2_at_633_nm": 0.1, "colour_CIELAB": {"L*": 72, "a*": 5, "b*": -1, "C*": 5}, "sunlight_absorbed_by_an_opaque_piece_percent": 46, "daylight_through_a_10_nm_film_percent": 36, "width_of_hyperbolic_range_eV": 0.0, "absorption_of_a_small_sphere_in_water_um2_per_um3": {"400 to 700 nm": 19, "700 to 1350 nm": 7.4}, "mean_interband_ε2_from_800_to_2500_nm": 27}, "ground_state": {"method": "r²SCAN", "program": "dft", "energy_above_hull_meV_per_atom": 69, "magnetic_order": "none"}, "notes_on_the_results": {"notes": ["The free electrons' plasma energy is 4.21 eV (4.8 across c and 2.7 along c). The plasmon is given for light polarised across c, where the crystal conducts best. That polarisation's ε₁ first rises through zero at 1.78 eV, but with an ε₂ of 13 that is too damped to count as a plasmon. The lowest zero that is sharp, or has little loss, is the plasmon at 18.92 eV.", "Up to 8 eV, the mean ε₂ of the transitions between bands has local peaks of 10 at 4.7 eV and 9.5 at 6.0 eV. For light polarised across c, the ε₂ of the transitions between bands is already over 1 at 0.3 eV, the lowest energy that is looked at, so no onset is given. A clear window, in which it stays under 1 just above the plasmon, is looked for only where the plasmon lies under 5 eV.", "At 633 nm, by axis, ε is 0.93 + 13i across c and −5.7 + 15i along c. Depending on the polarisation, it reflects 45% across c and 58% along c, a contrast of 13 points.", "Between 0.5 and 5 eV, a small sphere of it in water absorbs with its most prominent peak at 3.92 eV, where its cross-section for each volume is 36 μm² per μm³ and ε is 0.52 + 9.0i for the polarisation that absorbs most. By 5 eV that cross-section has risen further, to 46. The sphere's plasmon needs ε₁ near −3.5 and a small ε₂.", "From 6.04 eV to 6.88 eV, ε₁ is negative for one polarisation and positive for another, and that is the widest of several such stretches. But to count as hyperbolic it has to be larger in size than ε₂ in both, and no such range is 0.05 eV wide. Within that stretch it comes nearest at 6.20 eV, where ε is −2.1 + 7.6i across c and 2.8 + 8.4i along c."]}, "run_times": {"this_property": ["r²SCAN single point with independent-particle optics (8 atoms, 432 k-points, 113 bands, k·p interpolation between the k-points): 56 s on 4 vCPUs (AMD EPYC)."]}}